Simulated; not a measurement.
{"formula": "Ca5As3F", "space_group": "I4/mcm", "property": "large polarons", "method": {"name": "r²SCAN, by Fröhlich's model and Feynman's solution of it, from the band masses, the Born charges and the vibrations at Γ", "program": "dft", "known_error": "In our tests on six simple semiconductors and halides, the electrons' coupling lay within 20% of the value that follows from measurements in five (listed by Devreese, arXiv:cond-mat/0004497) and was half of it in CuCl (whose measured phonon we took from memory), and holes, edges of d or f bands and compounds of Pb, Bi or Po weren't tested."}, "notes": ["Spin–orbit coupling is left out. Where an edge is made of the levels of As, other than s levels, it can change that carrier's mass severalfold, and the other values change with the mass.", "Masses are in electron masses, at the polar phonons' energy from each band edge, and α is the Fröhlich coupling. The model leaves out short-range forces, which can trap a carrier whatever its α.", "Here k is in the reciprocal vectors of the cell that is given.", "The remaining notes are on the crystal's structure and ground state.", "The gap in r²SCAN is typically 20 to 30% too narrow, by our tests."], "caution": "Some of these results are doubtful; see the notes after them.", "values": {"electron_frohlich_coupling": 1.78, "electron_polaron_binding_meV": 46, "electron_polaron_mass_m_e": 0.98, "hole_frohlich_coupling": 1.43, "hole_polaron_binding_meV": 37, "hole_polaron_mass_m_e": 0.62, "mean_longitudinal_polar_phonon_meV": 25}, "structure": {"cell": {"a": 8.008, "c": 13.416}, "sites": [["Ca", "4c", 0, 0, 0], ["Ca", "16l", 0.1514, 0.6514, 0.137], ["As", "4a", 0, 0, 0.25], ["As", "8h", 0.3437, 0.8437, 0], ["F", "4b", 0, 0.5, 0.25]], "relaxed_in": "r²SCAN", "starting_structure": "a guess, made by putting other elements into another crystal's structure, and relaxing or resizing it with learned potentials"}, "ground_state": {"method": "r²SCAN", "program": "dft", "energy_above_hull_meV_per_atom": 0, "magnetic_order": "none"}, "notes_on_the_results": {"notes": ["ε∞ is 7.87 and ε₀ is 25.2, and 1/ε∞ − 1/ε₀, as a mean over directions, is 0.0873. The longitudinal polar modes that screen most lie between 13 and 43 meV. One mean stands for them only roughly.", "Electrons, at the zone-boundary point k = (0.5, 0.5, 0): the conductivity mass is 0.65, and α uses ⟨√m⟩² = 0.74. Summed over the polar modes, α is 1.78, and with a mean phonon of 25 meV the length √(ħ/2mω) is 14.3 Å. The polaron is bound by 46.0 meV, and its mass is 0.98. With the band's anisotropy, the coupling is taken to add to the polaron's mass as α = 2.09 would in a round band. By direction and band, the masses run from about 0.35 to 2.0 or more, so one mass stands for them only roughly. Another valley at Γ, 0.07 eV further from the gap, is left out.", "Holes, at Γ: the conductivity mass is 0.45, and α uses ⟨√m⟩² = 0.47, over 2 bands. Summed over the polar modes, α is 1.43, and with a mean phonon of 25 meV the length √(ħ/2mω) is 17.8 Å. The polaron is bound by 36.8 meV, and its mass is 0.62. With the band's anisotropy, the coupling is taken to add to the polaron's mass as α = 1.66 would in a round band. By direction and band, the masses run from about 0.15 to 1.7 or more, so one mass stands for them only roughly.", "With so narrow a calculated gap, ε∞ and a light band's mass can be far off, and the polarons' values with them."]}, "run_times": {"this_property": ["r²SCAN DFPT Γ-point phonons, permittivity and Born charges with their ground state (18 atoms, 75 k-points, further k-points of its own for the field's response): 2.5 min on 16 vCPUs (Intel Xeon).", "r²SCAN single point with band energies, 2 runs (18 atoms, 3×3×3 k-mesh): 14 s (bands at 49 k-points) and 20 s (bands at 42 k-points) on 16 vCPUs (Intel Xeon).", "r²SCAN single point with band energies, 3 runs (18 atoms, 3×3×3 k-mesh): from 21 s (bands at 9 k-points) to 29 s (bands at 6 k-points) on 4 vCPUs (Intel Xeon), summing to 72 s.", "Together these used 54 vCPU-minutes."]}}